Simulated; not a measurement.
{"series": "Ions by the loss of NH2 from TiClₙ(NH2)2, in the gas", "what_changes": "the number of Cl ligands, n", "about": "These values are gathered from the members' own records, and the series may have further members that aren't given here. A pair of members is compared in the methods that have both. The methods disagree on it if two put it in opposite orders, each by more than any stated margin, and it's otherwise too close to tell if one is within that margin. Signs are counted likewise. A percentage is null where the mean size is within the margin. Agreement between methods doesn't show that they're right.", "quantities": [{"quantity": "the threshold at 0 K of dissociative attachment, with the electron on what is lost, in eV", "methods_and_checks": ["A threshold is the least energy that an electron has to bring for the parts at rest, with no barrier or resonance calculated, and a negative one means that the step gives out energy. Single points in PySCF, in a triple-zeta basis with diffuse functions (quadruple zeta for CCSD(T)), on ωB97X-D3(BJ) structures, with a shared spin–orbit shift and, unless the value is vertical, zero-point energy. A member may never have been made. Each ion has the lowest form that any start reached. Other isomers weren't searched for, and may lie lower. Thresholds of attachment aren't checked against measurements."], "members": [{"member": "e⁻ + Ti(NH2)2 → Ti(NH2) + NH2⁻", "ωB97M-V": 3.36, "PBE0-D3(BJ)": 3.39, "r²SCAN-D4": 3.43, "B2GP-PLYP-D3(BJ)": 3.42, "CCSD(T)": 3.48}, {"member": "e⁻ + TiCl(NH2)2 → TiCl(NH2) + NH2⁻", "ωB97M-V": 3.3, "PBE0-D3(BJ)": 3.4, "r²SCAN-D4": 3.47, "B2GP-PLYP-D3(BJ)": 3.38, "CCSD(T)": 3.46}, {"member": "e⁻ + TiCl2(NH2)2 → TiCl2(NH2) + NH2⁻", "ωB97M-V": 2.6, "PBE0-D3(BJ)": 2.79, "r²SCAN-D4": 2.98, "B2GP-PLYP-D3(BJ)": 2.89, "CCSD(T)": 2.88}], "agreement": {"margin": 0.05, "all methods": {"on_each_member's_sign": {"agree": 3, "disagree": 0}, "on_each_pair's_order": {"agree": 2, "disagree": 0, "too_close_to_tell": 1}}, "PBE0-D3(BJ) against ωB97M-V": {"on_each_member's_sign": {"agree": 3, "disagree": 0}, "on_each_pair's_order": {"agree": 2, "disagree": 0, "too_close_to_tell": 1}, "mean_difference": 0.107, "mean_absolute_difference_as_percent_of_the_mean_size": 3.5, "mean_absolute_difference_in_changes_between_members_as_percent_of_their_mean_size": 21.1}, "r²SCAN-D4 against ωB97M-V": {"on_each_member's_sign": {"agree": 3, "disagree": 0}, "on_each_pair's_order": {"agree": 2, "disagree": 0, "too_close_to_tell": 1}, "mean_difference": 0.207, "mean_absolute_difference_as_percent_of_the_mean_size": 6.7, "mean_absolute_difference_in_changes_between_members_as_percent_of_their_mean_size": 40.8}, "B2GP-PLYP-D3(BJ) against ωB97M-V": {"on_each_member's_sign": {"agree": 3, "disagree": 0}, "on_each_pair's_order": {"agree": 2, "disagree": 0, "too_close_to_tell": 1}, "mean_difference": 0.143, "mean_absolute_difference_as_percent_of_the_mean_size": 4.6, "mean_absolute_difference_in_changes_between_members_as_percent_of_their_mean_size": 30.3}, "CCSD(T) against ωB97M-V": {"on_each_member's_sign": {"agree": 3, "disagree": 0}, "on_each_pair's_order": {"agree": 2, "disagree": 0, "too_close_to_tell": 1}, "mean_difference": 0.187, "mean_absolute_difference_as_percent_of_the_mean_size": 6.0, "mean_absolute_difference_in_changes_between_members_as_percent_of_their_mean_size": 21.1}}}, {"quantity": "the threshold at 0 K of dissociative ionisation, in eV", "methods_and_checks": ["A threshold is the least energy that an electron has to bring for the parts at rest, with no barrier or resonance calculated, and a negative one means that the step gives out energy. Single points in PySCF, in a triple-zeta basis with diffuse functions (quadruple zeta for CCSD(T)), on ωB97X-D3(BJ) structures, with a shared spin–orbit shift and, unless the value is vertical, zero-point energy. A member may never have been made. Each ion has the lowest form that any start reached. Other isomers weren't searched for, and may lie lower. The check that follows covers only the members that are marked as within it. On 16 measured thresholds of dissociative ionisation (of halomethanes, three hydrides and three carbonyls), ωB97M-V is off by a mean of 0.25 eV (2.1%), which passes the limit of 3% that was set beforehand, as do its trends."], "members": [{"member": "e⁻ + Ti(NH2)2 → Ti(NH2)⁺ + NH2 + 2 e⁻", "ωB97M-V": 10.19, "PBE0-D3(BJ)": 10.23, "r²SCAN-D4": 10.36, "B2GP-PLYP-D3(BJ)": 10.28, "CCSD(T)": 10.49}, {"member": "e⁻ + TiCl(NH2)2 → TiCl(NH2)⁺ + NH2 + 2 e⁻", "ωB97M-V": 11.15, "PBE0-D3(BJ)": 11.09, "r²SCAN-D4": 11.11, "B2GP-PLYP-D3(BJ)": 11.18, "CCSD(T)": 11.36}, {"member": "e⁻ + TiCl2(NH2)2 → TiCl2(NH2)⁺ + NH2 + 2 e⁻", "ωB97M-V": 11.53, "PBE0-D3(BJ)": 11.42, "r²SCAN-D4": 11.35, "B2GP-PLYP-D3(BJ)": 11.45, "CCSD(T)": 11.6}], "agreement": {"margin": 0.05, "all methods": {"on_each_member's_sign": {"agree": 3, "disagree": 0}, "on_each_pair's_order": {"agree": 3, "disagree": 0}}, "PBE0-D3(BJ) against ωB97M-V": {"on_each_member's_sign": {"agree": 3, "disagree": 0}, "on_each_pair's_order": {"agree": 3, "disagree": 0}, "mean_difference": -0.0433, "mean_absolute_difference_as_percent_of_the_mean_size": 0.6, "mean_absolute_difference_in_changes_between_members_as_percent_of_their_mean_size": 11.2}, "r²SCAN-D4 against ωB97M-V": {"on_each_member's_sign": {"agree": 3, "disagree": 0}, "on_each_pair's_order": {"agree": 3, "disagree": 0}, "mean_difference": -0.0167, "mean_absolute_difference_as_percent_of_the_mean_size": 1.2, "mean_absolute_difference_in_changes_between_members_as_percent_of_their_mean_size": 26.1}, "B2GP-PLYP-D3(BJ) against ωB97M-V": {"on_each_member's_sign": {"agree": 3, "disagree": 0}, "on_each_pair's_order": {"agree": 3, "disagree": 0}, "mean_difference": 0.0133, "mean_absolute_difference_as_percent_of_the_mean_size": 0.6, "mean_absolute_difference_in_changes_between_members_as_percent_of_their_mean_size": 12.7}, "CCSD(T) against ωB97M-V": {"on_each_member's_sign": {"agree": 3, "disagree": 0}, "on_each_pair's_order": {"agree": 3, "disagree": 0}, "mean_difference": 0.193, "mean_absolute_difference_as_percent_of_the_mean_size": 1.8, "mean_absolute_difference_in_changes_between_members_as_percent_of_their_mean_size": 17.2}}}, {"quantity": "the threshold at 0 K of dissociative attachment, with the electron on what remains, in eV", "methods_and_checks": ["A threshold is the least energy that an electron has to bring for the parts at rest, with no barrier or resonance calculated, and a negative one means that the step gives out energy. Single points in PySCF, in a triple-zeta basis with diffuse functions (quadruple zeta for CCSD(T)), on ωB97X-D3(BJ) structures, with a shared spin–orbit shift and, unless the value is vertical, zero-point energy. A member may never have been made. Each ion has the lowest form that any start reached. Other isomers weren't searched for, and may lie lower. Thresholds of attachment aren't checked against measurements."], "members": [{"member": "e⁻ + Ti(NH2)2 → Ti(NH2)⁻ + NH2", "ωB97M-V": 3.31, "PBE0-D3(BJ)": 3.37, "r²SCAN-D4": 3.49, "B2GP-PLYP-D3(BJ)": 3.39, "CCSD(T)": 3.35}, {"member": "e⁻ + TiCl(NH2)2 → TiCl(NH2)⁻ + NH2", "note": "In the reference determinant of CCSD(T), TiCl(NH2)⁻ is a mixture of spins (⟨S²⟩ is 1.03, against 0.75 for a pure doublet), which makes CCSD(T) and B2GP-PLYP-D3(BJ) less sure.", "ωB97M-V": 3.09, "PBE0-D3(BJ)": 3.26, "r²SCAN-D4": 3.34, "B2GP-PLYP-D3(BJ)": 3.35, "CCSD(T)": 3.26}, {"member": "e⁻ + TiCl2(NH2)2 → TiCl2(NH2)⁻ + NH2", "note": "ωB97M-V is 0.48 eV from CCSD(T) for this value, so the main value is unsure. CCSD(T) is unsure, since its triples move it by 0.79 eV for this value.", "ωB97M-V": 1.95, "PBE0-D3(BJ)": 2.1, "r²SCAN-D4": 2.44, "B2GP-PLYP-D3(BJ)": 2.36, "CCSD(T)": 2.44}], "agreement": {"margin": 0.05, "all methods": {"on_each_member's_sign": {"agree": 3, "disagree": 0}, "on_each_pair's_order": {"agree": 2, "disagree": 0, "too_close_to_tell": 1}}, "PBE0-D3(BJ) against ωB97M-V": {"on_each_member's_sign": {"agree": 3, "disagree": 0}, "on_each_pair's_order": {"agree": 3, "disagree": 0}, "mean_difference": 0.127, "mean_absolute_difference_as_percent_of_the_mean_size": 4.6, "mean_absolute_difference_in_changes_between_members_as_percent_of_their_mean_size": 8.1}, "r²SCAN-D4 against ωB97M-V": {"on_each_member's_sign": {"agree": 3, "disagree": 0}, "on_each_pair's_order": {"agree": 3, "disagree": 0}, "mean_difference": 0.307, "mean_absolute_difference_as_percent_of_the_mean_size": 11.0, "mean_absolute_difference_in_changes_between_members_as_percent_of_their_mean_size": 22.8}, "B2GP-PLYP-D3(BJ) against ωB97M-V": {"on_each_member's_sign": {"agree": 3, "disagree": 0}, "on_each_pair's_order": {"agree": 2, "disagree": 0, "too_close_to_tell": 1}, "mean_difference": 0.25, "mean_absolute_difference_as_percent_of_the_mean_size": 9.0, "mean_absolute_difference_in_changes_between_members_as_percent_of_their_mean_size": 24.3}, "CCSD(T) against ωB97M-V": {"on_each_member's_sign": {"agree": 3, "disagree": 0}, "on_each_pair's_order": {"agree": 3, "disagree": 0}, "mean_difference": 0.233, "mean_absolute_difference_as_percent_of_the_mean_size": 8.4, "mean_absolute_difference_in_changes_between_members_as_percent_of_their_mean_size": 33.1}}}]}